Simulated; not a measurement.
{"formula": "CeRu2Si2", "space_group": "I4/mmm", "property": "relaxed structure and ground state", "method": {"name": "PBE", "program": "dft", "in_general": "The crystal is relaxed with density functional theory in a plane-wave PAW code, using PBE, a GGA functional, with spin. DFT starts from a learned potential's guess (PET-MAD or PET-OMat) where that lies near the starting structure, and from the starting structure too where the guess goes far. A few collinear magnetic orders are tried wherever a moment survives, and the relaxation keeps the starting symmetry unless such an order lowers it. All this is at 0 K, for perfectly ordered crystals, without zero-point energy, spin–orbit coupling, a Hubbard U or long-range dispersion forces."}, "notes": ["Ce's 4f electrons are in the valence. Functionals often place such levels poorly, and we haven't tested PBE on them."], "structure": {"cell": {"a": 4.198, "c": 9.708}, "sites": [["Ce", "2a", 0, 0, 0], ["Ru", "4d", 0, 0.5, 0.25], ["Si", "4e", 0, 0, 0.368]], "relaxed_in": "PBE", "starting_structure": "a measured one from the Crystallography Open Database", "before_relaxation": {"space_group": "I4/mmm", "cell": {"a": 4.185, "c": 9.794}, "sites": [["Ce", "2a", 0, 0, 0], ["Ru", "4d", 0, 0.5, 0.25], ["Si", "4e", 0, 0, 0.3684]]}}, "values": {"volume_Å3_per_atom": 17.11, "density_g_per_cm3": 7.73, "formation_energy_eV_per_atom": -0.865, "band_gap_eV": 0.0, "magnetic_order": "antiferromagnetic", "net_spin_moment_μB_per_formula_unit": 0.0, "largest_atomic_spin_moment_μB": 0.44}, "measured": ["Measured at an unlisted temperature: a = 4.185 Å and c = 9.794 Å (Lejay et al., Journal of Crystal Growth 130, 238, 1993; COD 1527725). The relaxed volume is 0.3% smaller. In the measured cell, the relaxed fractional coordinates put every atom within 0.01 Å of its measured place."], "notes_on_the_results": {"notes": ["Relaxed CeRu₂Si₂: space group I4/mmm, 5 atoms in the primitive cell, 17.11 Å³ per atom, 7.73 g/cm³", "Neighbours: Ce has 8 Ru at 3.21 Å and 8 Si at 3.23 Å [2 more Si at 3.57 Å]. Ru has 4 Si at 2.39 Å, 4 Ru at 2.97 Å and 4 Ce at 3.21 Å. Si has 4 Ru at 2.39 Å, 1 Si at 2.56 Å and 4 Ce at 3.23 Å [1 more Ce at 3.57 Å].", "Formation energy: −0.865 eV per atom, from fcc Ce (space group Fm-3m), hcp Ru (space group P6_3/mmc) and Si (space group Fd-3m).", "Magnetism: undecided, since the lowest states are too close to rank with confidence. One has a net moment of 0.6 μB per formula unit, and the results here are for another, which is antiferromagnetic, with no net moment. Spins are parallel out to 4.20 Å, and opposed in all of the Ce–Ce pairs at 5.69 Å and in none at 5.94 Å. The spins form alternating (001) layers, 4.9 Å apart. The moments within atomic spheres, whose radii are about 0.4 of each atom's shortest bond and so grow with it, are Ce ±0.44 μB. DFT often gives a metal weak moments that the real one lacks, so these may not be real.", "This is the lowest state found from five collinear starts. On the structure relaxed from parallel spins, rougher runs with fewer k-points give the states these energies in meV per Ce, by the share of Ce–Ce pairs that are opposed: this order (none at 4.20 Å and all at 5.69 Å), −2.4; parallel, 0; all at 4.20 Å and half at 5.69 Å, +0.6; half at 4.20 Å and half at 5.69 Å, +4.6. With the full k-points, and relaxed only where that promised a gain, this state lies 3.1 meV per Ce below parallel spins. Relaxing this order promised next to no gain, so its structure is the one to which the parallel start relaxed. The list leaves out the state without moments, which lies at +6.3.", "Band gap (PBE): none, so it is a metal. The density of states at the Fermi level, averaged over about 0.1 eV, is 1.01 per eV per atom."]}, "run_times": {"this_calculation": ["PBE single point, 29 runs: from 2 s (5 atoms, 400 k-points, light settings) to 54 s (10 atoms, 576 k-points, spin-polarised) on 4 vCPUs, summing to 11 min.", "PBE single point, 7 runs (spin-polarised): from 8 s (10 atoms, 196 k-points, light settings) to 64 s (5 atoms, 1,125 k-points) on 16 vCPUs, summing to 4.9 min.", "PBE relaxation, 2 runs (5 atoms, 512 k-points, spin-polarised, 6 steps): 36 to 42 s each on 4 vCPUs (AMD EPYC).", "PBE single point with band energies, 2 runs (10 atoms, 576 k-points, bands at 144 k-points, spin-polarised): 35 to 37 s each on 16 vCPUs (AMD EPYC).", "Together these used 2.4 vCPU-hours."]}}